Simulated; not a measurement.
{"formula": "C6H4BO2Cl", "space_group": "C2/c", "property": "orbital make-up of the electronic states", "method": {"name": "r²SCAN+rVV10, with Löwdin's projections of the states", "program": "our DFT code", "known_error": "In our tests on 61 crystals, our DFT code and VASP agreed within 0.05 eV on a centre and 1 point on a share nine times in ten, but another choice of orbitals often changes a share by 10 to 60% of itself, and typically moves a centre by 0.1 eV, or by 0.3 for an early metal's d and 0.7 for a metal's p."}, "notes": ["Our DFT code projects the states on free atoms' orbitals, made orthogonal by Löwdin's method, and our own script averages over energy, so counts and shares are approximate.", "A shell's centre is the mean energy of the middle 80% of its filled states, over all its element's atoms, and its marks are the means around their 10% and 90% points. Its count includes its share of the bonds, so a formally empty shell has one too.", "What a shell has below the lowest energy that is counted, as in the 2s bands of N, O and F, is left out, so its count can be short.", "Energies are from the valence-band top, and states are counted down to −12 eV. A shell may have gaps between its marks, so its centre is a mean and needn't be a level. Weight in a distant band can pull a mark far out, and the centre too.", "The shares of the highest filled and the lowest empty state are means over any states that are degenerate with them. Those within 0.3 eV can differ, since a flatter band nearby can outweigh that state.", "The rest of the states lies in shells that aren't named, such as most elements' outer s, or in no orbital, as between the atoms.", "The remaining notes are on the crystal's structure and ground state.", "In a crystal of molecules, the gap in r²SCAN+rVV10 was typically 35 to 45% narrower than by G₀W₀ in our tests."], "structure": {"cell": {"a": 10.422, "b": 9.688, "c": 6.993, "beta": 119.85}, "sites": [["C", "8f", 0.0714, 0.0145, 0.2661], ["C", "8f", 0.0712, 0.2287, 0.7645], ["C", "8f", 0.1462, 0.1057, 0.7811], ["H", "8f", 0.1267, 0.3253, 0.7758], ["H", "8f", 0.2568, 0.105, 0.804], ["B", "4e", 0, 0.2273, 0.25], ["O", "8f", 0.1185, 0.149, 0.2778], ["Cl", "4e", 0, 0.407, 0.25]], "relaxed_in": "r²SCAN+rVV10", "starting_structure": "a measured one from the Crystallography Open Database"}, "values": {"filled_shells": {"C 2p": {"electrons_per_atom": 2.8, "centre_eV": -4.94, "lower_mark_eV": -9.8, "upper_mark_eV": -0.9}, "H 1s": {"electrons_per_atom": 0.7, "centre_eV": -5.91, "lower_mark_eV": -9.8, "upper_mark_eV": -3.3}, "B 2p": {"electrons_per_atom": 1.2, "centre_eV": -6.17, "lower_mark_eV": -9.7, "upper_mark_eV": -2.5}, "O 2p": {"electrons_per_atom": 4.6, "centre_eV": -5.69, "lower_mark_eV": -9.9, "upper_mark_eV": -3.0}, "Cl 3p": {"electrons_per_atom": 5.2, "centre_eV": -3.9, "lower_mark_eV": -6.4, "upper_mark_eV": -2.8}}, "shares_within_0.3_eV_of_the_valence_band_top_percent": {"C 2p": 82, "O 2p": 13, "B 2p": 4, "Cl 3p": 1, "the rest": 1}, "shares_within_0.3_eV_of_the_conduction_band_bottom_percent": {"C 2p": 83, "B 2p": 7, "Cl 3p": 1, "O 2p": 1, "the rest": 7}, "shares_of_the_highest_filled_state_percent": {"C 2p": 82, "O 2p": 14, "B 2p": 3, "Cl 3p": 1, "the rest": 1}, "shares_of_the_lowest_empty_state_percent": {"C 2p": 80, "B 2p": 10, "Cl 3p": 2, "O 2p": 1, "the rest": 8}}, "ground_state": {"method": "r²SCAN+rVV10", "program": "our DFT code", "energy_above_hull_meV_per_atom": 235, "magnetic_order": "none"}, "notes_on_the_results": {"notes": ["The remaining notes are on the crystal's structure and ground state.", "Its volume ends 6% smaller than in the measured structure from which it began. The calculation leaves out thermal and zero-point expansion."]}, "run_times": {"this_property": ["Our DFT code, r²SCAN+rVV10 single point with density of states (28 atoms, 4×4×4 k-mesh, 9×9×9 k-mesh for the density of states): 33 s on 16 vCPUs (AMD EPYC)."]}}